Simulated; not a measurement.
{"formula": "Mn2VSn", "space_group": "Fm-3m", "property": "orbital make-up of the electronic states", "method": {"name": "r²SCAN, with Löwdin's projections of the states", "program": "our DFT code", "known_error": "In our tests on 61 crystals, our DFT code and VASP agreed within 0.05 eV on a centre and 1 point on a share nine times in ten, but another choice of orbitals often changes a share by 10 to 60% of itself, and typically moves a centre by 0.1 eV, or by 0.3 for an early metal's d and 0.7 for a metal's p."}, "notes": ["Our DFT code projects the states on free atoms' orbitals, made orthogonal by Löwdin's method, and our own script averages over energy, so counts and shares are approximate.", "A shell's centre is the mean energy of the middle 80% of its filled states, over all its element's atoms, and its marks are the means around their 10% and 90% points. Its count includes its share of the bonds, so a formally empty shell has one too.", "Energies are from the Fermi level, and states are counted down to −12 eV, or −17 for V 3d, Sn 5s and Sn 5p. A shell may have gaps between its marks, so its centre is a mean and needn't be a level. Weight in a distant band can pull a mark far out, and the centre too.", "Densities of states are of both spins, and are converged to about 5%, except beside narrow peaks and in dips. Those at the Fermi level are averaged over about 0.1 eV, so beside a steep edge they take in its tail.", "The rest of the states lies in shells that aren't named, such as most elements' outer s, or in no orbital, as between the atoms. Most metals' empty p shells aren't projected on, so their neighbours' counts and shares take in part of that weight.", "These states are calculated without spin–orbit coupling, which would split Sn 5p.", "The remaining notes are on the crystal's structure and ground state.", "r²SCAN can give a metal moments that are too large, or that the real one lacks, and can choose the wrong order.", "r²SCAN's large moments on Mn made several metals' volumes over 5% too large in our tests."], "structure": {"cell": {"a": 6.35}, "sites": [["Mn", "8c", 0.25, 0.25, 0.25], ["V", "4a", 0, 0, 0], ["Sn", "4b", 0.5, 0.5, 0.5]], "relaxed_in": "r²SCAN", "starting_structure": "a calculated one from the Materials Project"}, "values": {"filled_shells": {"Mn 3d": {"electrons_per_atom": 5.7, "centre_eV": -3.2, "lower_mark_eV": -4.6, "upper_mark_eV": -1.4}, "V 3d": {"electrons_per_atom": 3.9, "centre_eV": -2.11, "lower_mark_eV": -4.1, "upper_mark_eV": -0.8}, "Sn 5s": {"electrons_per_atom": 1.4, "centre_eV": -8.98, "lower_mark_eV": -10.1, "upper_mark_eV": -4.9}, "Sn 5p": {"electrons_per_atom": 3.5, "centre_eV": -4.01, "lower_mark_eV": -6.1, "upper_mark_eV": -1.3}}, "states_at_the_fermi_level_per_eV_per_atom": 0.19, "mean_states_per_eV_per_atom_in_ranges_from_the_fermi_level": {"−1.5 to 0 eV": 0.48, "−0.3 to 0 eV": 0.19, "0 to 0.3 eV": 0.22, "0 to 1.5 eV": 0.98}, "shares_at_the_fermi_level_percent": {"V 3d": 43, "Mn 3d": 25, "Sn 5p": 13, "Sn 5s": 1, "the rest": 19}, "states_at_the_fermi_level_per_eV_per_atom_of_its_element": {"Mn 3d": 0.092, "V 3d": 0.32, "Sn 5s": 0.009, "Sn 5p": 0.098}}, "ground_state": {"method": "r²SCAN", "program": "our DFT code", "energy_above_hull_meV_per_atom": 0, "magnetic_order": "ferrimagnetic"}, "notes_on_the_results": {"notes": ["Within 1.5 eV of the Fermi level the density of states, per eV and atom and averaged over about 0.1 eV, is highest (1.59) at the upper end of that range. Within 1.5 eV of the Fermi level it is lowest (0.19) at the Fermi level."]}, "run_times": {"this_property": ["Our DFT code, r²SCAN single point with density of states (4 atoms, 10×10×10 k-mesh, 18×18×18 k-mesh for the density of states, spin-polarised): 38 s on 4 vCPUs (Intel Xeon)."]}}